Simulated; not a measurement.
{"formula": "Na2CaUF8", "space_group": "I-4m2", "property": "relaxed structure and formation energy", "method": {"name": "r²SCAN+U (U = 1 eV on uranium)", "program": "dft", "known_error": "On oxides and halides of Ce and uranium in our tests, it missed measured formation enthalpies by 0.04 eV per atom on average."}, "notes": ["A learned potential took the relaxation's first steps, and DFT finished it. No distortion of lower symmetry was looked for, except any that an order of spins or orbitals brings, so the crystal may be unstable against one.", "The values with spin–orbit coupling rest on a further run, with no atom moved and the spins started along c. All the others leave it out.", "The hull is built from a list of measured and predicted phases of these elements, in the same method. Most of those were relaxed by a learned potential and then loosely by DFT, which in a few left the potential's cell as it was.", "The energies of the metals with a U, and of O₂, F₂ and Cl₂, each have a shift that is fitted to measured formation enthalpies.", "In our tests on fluorides of Cr and Co, the method favoured the metal's higher valence by about 0.2 eV per metal atom, which bears on the energy above the hull.", "A label such as Na1 counts that element's sites, in the structure's order.", "The formation energy is relative to bcc Na, fcc Ca, uranium's fitted energy and F₂'s fitted energy.", "Our list of phases has no other structure of this formula, so none was compared.", "The moments on uranium are the spins alone, without the orbital moment, which opposes the spin and is usually as large or larger. The real moments on uranium, and their order, may be quite different, or they may vanish.", "Uranium has no stable isotope, so this crystal is radioactive.", "The formation energy isn't corrected for spin–orbit coupling.", "In our tests on UO₂, CeO₂ and CeF₃, the gap in r²SCAN+U was about 1 to 3 eV too narrow (against the measured gaps in Chen and Kaltsoyannis, J. Phys. Chem. C 126, 11426, 2022; Lukens et al., Chemical Science, 2023; and Itoh et al., Journal of Luminescence, 2009).", "With spin–orbit coupling a gap in r²SCAN+U is usually too narrow, so it needn't be nearer the real one than the gap without.", "r²SCAN+U can choose the wrong magnetic order, or give one to a crystal that really has none."], "caution": "Some of these results are doubtful; see the notes after them.", "structure": {"cell": {"a": 5.473, "c": 10.9}, "sites": [["Na", "2a", 0, 0, 0], ["Na", "2c", 0, 0.5, 0.25], ["Ca", "2b", 0, 0, 0.5], ["U", "2d", 0, 0.5, 0.75], ["F", "16j", 0.2363, 0.2551, 0.6275]], "relaxed_in": "r²SCAN+U (U = 1 eV on uranium)", "before_relaxation": {"source": "a calculated one from the Alexandria database", "space_group": "I-4m2", "cell": {"a": 5.551, "c": 11.014}, "sites": [["Na", "2a", 0, 0, 0], ["Na", "2c", 0, 0.5, 0.25], ["Ca", "2b", 0, 0, 0.5], ["U", "2d", 0, 0.5, 0.75], ["F", "16j", 0.2334, 0.2569, 0.6282]]}}, "values": {"formation_energy_eV_per_atom": -3.77, "energy_above_hull_meV_per_atom": 9, "band_gap_eV": 1.92, "gap_is_direct": true, "least_direct_gap_eV": 1.92, "density_g_per_cm3": 4.84, "volume_Å3_per_atom": 13.6, "magnetic_order": "ferromagnetic", "kind_of_order_is_decided_in_this_method": false, "net_moment_μB_per_formula_unit": 2.0, "band_gap_with_spin_orbit_eV": 1.73, "dimensions_of_bonding": 3, "is_polar": false, "nearest_neighbours_Å": {"U–F": 2.29, "Ca–F": 2.36, "Na–F": 2.41}, "neighbours": {"Na1": "8 F at 2.41 Å [NaF₈ cube]", "Na2": "8 F at 2.41 Å [NaF₈ cube]", "Ca": "8 F at 2.36 Å [CaF₈ cube]", "U": "8 F at 2.29 Å [UF₈ cube]", "F": "1 U at 2.29 Å, 1 Ca at 2.36 Å and 2 Na at 2.41 Å"}, "shortest_distances_of_other_pairs_Å": {"Na–Na": 3.86, "Na–Ca": 3.86, "Na–U": 3.86, "Ca–U": 3.86}, "lowest_mixture_of_other_formulas": [{"formula": "Na2UF6", "space_group": "P3", "share_of_atoms": 0.75, "formation_energy_eV_per_atom": -3.619, "structure_is_from": "the Materials Project"}, {"formula": "CaF2", "space_group": "Fm-3m", "share_of_atoms": 0.25, "formation_energy_eV_per_atom": -4.259, "structure_is_from": "the Materials Project"}], "energy_above_that_mixture_meV_per_atom": 9}, "notes_on_the_results": {"notes": ["The lowest orders that were compared lie within 1 meV per magnetic atom of each other, so in this method the crystal would order only below about 10 K, if at all, unless other pairs of spins couple more strongly.", "Through its 8 F, each Na shares edges with 4 Na, 4 Ca and 4 U. Through its 8 F, Ca shares edges with 8 Na and 4 U. Through its 8 F, U shares edges with 8 Na and 4 Ca.", "The magnetic order is undecided, since the lowest states are too close to rank with confidence.", "An order of the f orbitals strains the crystal by up to 1.1% and shifts atoms by up to 0.03 Å, which is averaged out in the structure that is given. Before that averaging, U has 8 F (4 at 2.27 and 4 at 2.32 Å).", "Occupations of the f shells' natural orbitals, out of 1 for each spin, with U = 1 eV on uranium: U, majority 0.99 × 2, 0.11, 0.07, 0.05 × 2, 0.04 and minority 0.10, 0.05 × 3, 0.04, 0.03 × 2. These 5f orbitals are found without spin–orbit coupling, which would mix them, so the real states are combinations of them.", "The electrons with a U may settle in several states, and this is the lowest that a search found in this cell. The orbitals with a U have less symmetry than the starting structure, and the atoms were free to follow. An order of f orbitals can distort a crystal far more here than it really does.", "The band gap is direct, at the zone-boundary point k = (0.5, 0, 0.5). Both edges of the gap belong to the majority spin. The valence bands are as high at the zone-boundary point k = (0.5, 0.5, 0), to within 0.01 eV. Here k is in the reciprocal axes of the conventional cell."]}, "run_times": {"relaxation_and_ground_state": ["The learned potential PET-OMat, first guess at the structure, which DFT may not use (12 atoms): 9 s on 4 vCPUs (AMD EPYC).", "r²SCAN+U single point, 17 runs: from 13 s (12 atoms, 32 k-points, spin-polarised, light settings) to 69 s (12 atoms, 75 k-points, spin-polarised) on 4 vCPUs, summing to 7.8 min.", "r²SCAN+U single point, 3 runs (24 atoms, spin-polarised): from 21 s (24 k-points, light settings) to 47 s (120 k-points) on 16 vCPUs (AMD EPYC), summing to 92 s.", "r²SCAN+U search for the lowest filling of the orbitals, 3 runs (12 atoms, 16 k-points, spin-polarised, light settings): 9 s to 1.9 min each on 4 vCPUs (AMD EPYC), summing to 2.8 min.", "r²SCAN+U relaxation (12 atoms, 75 k-points, spin-polarised, 9 steps): 3.8 min on 4 vCPUs (AMD EPYC).", "r²SCAN+U relaxation, 4 runs (12 atoms, spin-polarised): from 44 s (60 k-points, 4 steps) to 70 s (240 k-points, 2 steps) on 16 vCPUs (AMD EPYC), summing to 3.9 min.", "r²SCAN+U single point with band energies, 2 runs (12 atoms, 240 k-points, spin-polarised): 37 s (bands at 44 k-points) and 56 s (bands at 118 k-points) on 16 vCPUs.", "r²SCAN+U single point with band energies (12 atoms, 36 k-points, bands at 16 k-points, spin-polarised): 27 s on 4 vCPUs (AMD EPYC).", "r²SCAN+U+SOC single point with band energies, 2 runs (12 atoms, 36 k-points): 67 s (bands at 16 k-points) and 3.4 min (with a search for the band edges over many further k-points) on 16 vCPUs (AMD EPYC).", "Together these used 4.1 vCPU-hours."]}}